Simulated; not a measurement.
{"formula": "Zr6FeTe2", "space_group": "P-62m", "property": "surface energy and work function", "of": {"face": "(1 0 -1 0)", "termination": "Zr, with Te at 0.49 Å beneath it as cut"}, "method": {"name": "r²SCAN on a slab", "program": "dft", "known_error": "In our r²SCAN tests on four faces of Fe and Ni, work functions were 0.25 to 1.0 eV too low, and Fe's mean surface energy matched measurement; other magnets' are untested."}, "notes": ["Those differ slightly, which adds to the error of any difference between the runs, and can by itself fail a check.", "The slab was started in the crystal's magnetic order, and no other was tried at the face.", "The surface stress is rough: in our test on one face of a metal, it went from 0.8 to 1.9 N/m with the mesh and the thickness.", "The moments are sizes, for each element's outermost atoms, however deep those lie. Each is within a sphere whose radius is about 0.4 of its atom's shortest bond, so a change in that bond at the face changes the value by that alone.", "The cut breaks 21.0 Zr–Te (2.98 to 3.01 Å) and 14.0 Zr–Zr (3.30 Å) bonds per nm², for the two new faces together.", "The slab is bare and stoichiometric. A learned potential (PET-OMat) chose its cut and starting positions, from which r²SCAN relaxed it. A reconstruction may have been missed, and no other thickness was tried.", "The values leave out spin–orbit coupling.", "The remaining notes are on the crystal's structure and ground state.", "r²SCAN can give a metal moments that are too large, or that the real one lacks, and can choose the wrong order."], "caution": "The crystal's structure or ground state is in some doubt; see the notes after the results.", "values": {"surface_energy_J_per_m2": 1.13, "work_function_eV": 3.5, "tensile_surface_stress_averaged_over_directions_N_per_m": 0.0, "outer_atoms_move_out_from_slab_middle_A": {"Zr": -0.39}, "moment_within_spheres_of_topmost_atoms_μB": {"Fe": 1.48}, "their_moment_within_spheres_in_the_crystal_μB": {"Fe": 1.81}}, "structure": {"cell": {"a": 7.766, "c": 3.68}, "sites": [["Zr", "3f", 0.4074, 0, 0], ["Zr", "3g", 0.7603, 0, 0.5], ["Fe", "1a", 0, 0, 0], ["Te", "2d", "1/3", "2/3", 0.5]], "relaxed_in": "r²SCAN", "starting_structure": "a measured one from the Crystallography Open Database", "slab": {"atoms": 36, "thickness_A": 26.9, "surface_cell": {"a": 3.68, "b": 7.77, "gamma": 90.0}}}, "ground_state": {"method": "r²SCAN", "program": "dft", "energy_above_hull_meV_per_atom": 0, "magnetic_order": "ferromagnetic", "kind_of_order_is_decided_in_this_method": false}, "notes_on_the_results": {"notes": ["Another cut of this face gives 1.13 J/m².", "The remaining notes are on the crystal's structure and ground state.", "The magnetic order is undecided, since an order that lay near or below parallel spins in rougher runs has no final run on this structure.", "A distortion to a lower symmetry shifts atoms by up to 0.07 Å, which is averaged out in the structure that is given."]}, "run_times": {"this_property": ["The learned potential PET-OMat, first guess at the structure, which DFT may not use (36 atoms): 9 s on 4 vCPUs (Intel Xeon).", "The learned potential PET-OMat, screening and relaxations of candidate slabs, 3 runs (at most 96 atoms): from 59 s to 2.0 min (both of those: 1 face) on 16 vCPUs (AMD EPYC), summing to 4.7 min.", "r²SCAN relaxation in a fixed cell, 2 runs (36 atoms, 50 k-points, spin-polarised, cell with vacuum): 8.2 min (7 steps) and 8.4 min (6 steps) on 16 vCPUs (AMD EPYC).", "r²SCAN relaxation in a fixed cell, 4 runs (72 atoms, spin-polarised, cell with vacuum): from 8.6 min (20 k-points, 7 steps) to 16 min (10 k-points, 7 steps) on 32 vCPUs (AMD EPYC), summing to 45 min.", "r²SCAN single point, 4 runs (36 atoms, spin-polarised): from 4.3 min (105 k-points, cell with vacuum) to 5.2 min (315 k-points) on 16 vCPUs (AMD EPYC), summing to 19 min.", "r²SCAN single point, 4 runs (72 atoms, spin-polarised, cell with vacuum): from 5.8 min (45 k-points) to 6.8 min (30 k-points) on 32 vCPUs (AMD EPYC), summing to 25 min.", "r²SCAN single point (36 atoms, 390 k-points, spin-polarised): 2.9 h on 32 vCPUs (AMD EPYC).", "Together these used 140 vCPU-hours.", "These runs were for 6 cuts of its faces together."]}}